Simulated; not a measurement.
{"formula": "K2PdF6", "space_group": "P-3m1", "property": "dielectric response", "method": {"name": "r²SCAN perturbation theory, at 0 K", "program": "dft", "known_error": "In our tests against measurements, in r²SCAN, electronic permittivities under 5, in transition metals' compounds, were typically 10% off (4 crystals), and static ones under 20 were 4% off (85, mostly measured at room temperature)."}, "notes": ["The indices and the reflectance, at normal incidence, hold well below the gap and above the vibrations, and the polarisability is by Clausius and Mossotti's relation. A single permittivity is a mean over directions, and the single index and the reflectance follow from the mean electronic permittivity. The principal indices are listed lowest first, and the birefringence is their spread.", "Tensors have x along a and y in the plane of a and b, and a Born tensor is that of the atom at its site's listed position, with a row for each direction of the field.", "The listed frequencies are harmonic, at Γ and transverse, with each degenerate set given once. Stability away from Γ wasn't calculated.", "The remaining notes are on the crystal's structure and ground state.", "In our tests on compounds of Rh, Ir, Pd, Pt or Au with oxygen or a halogen, the gap in r²SCAN was typically 30 to 50% narrower than HSE06's, which may itself be too wide."], "caution": "The crystal's structure or ground state is in some doubt; see the notes after the results.", "structure": {"cell": {"a": 5.709, "c": 4.616}, "sites": [["K", "2d", "1/3", "2/3", 0.2835], ["Pd", "1a", 0, 0, 0], ["F", "6i", 0.1627, 0.8373, 0.7736]], "relaxed_in": "r²SCAN", "starting_structure": "a calculated one from the Materials Project"}, "values": {"static_permittivity": 6.13, "electronic_permittivity": 2.45, "ionic_permittivity": 3.68, "refractive_index": 1.57, "principal_refractive_indices": [1.532, 1.582, 1.582], "birefringence": 0.05, "reflectance_below_the_gap": 0.049, "electronic_polarisability_Å3_per_formula_unit": 10.1, "static_permittivity_tensor": [[6.03, 0, 0], [0, 6.03, 0], [0, 0, 6.32]], "electronic_permittivity_tensor": [[2.5, 0, 0], [0, 2.5, 0], [0, 0, 2.35]], "born_charges_e": [{"site": "K", "mean": 1.27, "tensor": [[1.3, 0, 0], [0, 1.3, 0], [0, 0, 1.21]]}, {"site": "Pd", "mean": 2.66, "tensor": [[2.76, 0, 0], [0, 2.76, 0], [0, 0, 2.46]]}, {"site": "F", "mean": -0.87, "tensor": [[-1.08, 0.33, 0.45], [0.33, -0.7, -0.26], [0.4, -0.23, -0.81]]}], "infrared_active_frequencies_cm-1": [101, 123, 242, 268, 291, 587, 591], "permittivity_that_each_adds": [1.18, 2.06, 0.0, 0.04, 0.03, 0.27, 0.11], "other_optical_frequencies_cm-1": [71, 91, 108, 129, 232, 248, 251, 538, 567], "highest_polar_longitudinal_frequency_cm-1": 634}, "ground_state": {"method": "r²SCAN", "program": "dft", "energy_above_hull_meV_per_atom": 0, "magnetic_order": "none"}, "notes_on_the_results": {"notes": ["Of the 3.68 that the ions add to the mean permittivity, 2.06 comes from the vibration at 123 cm⁻¹ (kinetic energy 74% K, 14% F and 12% Pd) and 1.18 from that at 101 cm⁻¹ (74% K, 14% Pd and 12% F). The polar vibrations' mean frequency, weighted by what each adds and taken over inverse squares, is 120 cm⁻¹.", "The lowest optical vibration's kinetic energy is 100% F, and the highest one's 72% F and 28% Pd.", "The structure's symmetry forbids piezoelectricity.", "The remaining notes are on the crystal's structure and ground state.", "Learned potentials relaxed some other structures of this formula and put them higher, and DFT didn't calculate them, so one may still be lower."]}, "run_times": {"this_property": ["r²SCAN DFPT Γ-point phonons, permittivity and Born charges with their ground state (9 atoms, 150 k-points, further k-points of its own for the field's response): 18 s on 16 vCPUs (AMD EPYC)."]}}